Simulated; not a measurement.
{"formula": "Rb2Li2ZrTe4", "space_group": "C222", "property": "effective masses", "method": {"name": "r²SCAN+rVV10 without spin–orbit coupling or phonons, as the bare bands' conductivity masses, averaged over each edge's carriers at 300 K", "program": "The DFT code and BoltzTraP2 26.3.1", "known_error": "In our tests against HSE06 with spin–orbit coupling, r²SCAN's mean masses were 8% off for the electrons of 12 semiconductors and 13% off for the holes of nine, which were mostly too light."}, "notes": ["A carrier's mass is the harmonic mean over directions.", "The distance to the next band is the least at one k-point, among the states within 0.1 eV of the edge.", "Spin–orbit coupling on its heavy atoms can change the masses markedly.", "Coordinates of k are in the reciprocal axes of the conventional cell.", "The remaining notes are on the crystal's structure and ground state.", "The gap in r²SCAN+rVV10 is typically 20 to 30% too narrow, by our tests."], "values": {"electron_mass_mₑ": 1.3, "electron_masses_by_direction_mₑ": {"along a": 0.78, "along b": 1.8, "along c": 2.3}, "electron_density_of_states_mass_mₑ": 1.8, "effective_density_of_conduction_states_at_300_K_per_cm3": 6e+19, "conduction_bottom_at": "zone-boundary point k = (0, 0, 0.5)", "distance_to_the_next_conduction_band_eV": 0.07, "hole_mass_mₑ": 0.7, "hole_masses_by_direction_mₑ": {"along b": 0.54, "along c": 0.79, "along a": 0.88}, "hole_density_of_states_mass_mₑ": 0.7, "effective_density_of_valence_states_at_300_K_per_cm3": 1.5e+19, "valence_top_at": "zone-boundary point k = (0, 0, 0.5)", "distance_to_the_next_valence_band_eV": 0.84}, "structure": {"cell": {"a": 6.597, "b": 14.569, "c": 6.584}, "sites": [["Rb", "4k", 0.25, 0.25, 0.2567], ["Li", "2a", 0, 0, 0], ["Li", "2c", 0.5, 0, 0.5], ["Zr", "2b", 0, 0.5, 0], ["Te", "8l", 0.242, 0.3937, 0.7584]], "relaxed_in": "r²SCAN+rVV10", "starting_structure": "a calculated one, made by putting other elements into a structure from the Materials Project or the Crystallography Open Database and relaxing it with the learned potential PET-OMat"}, "ground_state": {"method": "r²SCAN+rVV10", "program": "dft", "energy_above_hull_meV_per_atom": 9, "magnetic_order": "none"}, "run_times": {"this_property": ["r²SCAN+rVV10 single point with band energies (9 atoms, 36 k-points, bands at 42 k-points): 25 s on 4 vCPUs (Intel Xeon).", "r²SCAN+rVV10 single point with band energies, 4 runs (9 atoms, 36 k-points): from 12 s (bands at 223 k-points) to 21 s (bands at 320 k-points) on 16 vCPUs, summing to 70 s.", "BoltzTraP2, band interpolation and Boltzmann transport (9 atoms, 5 bands, 486 irreducible k-points): 3 s on 4 vCPUs (AMD EPYC).", "Together these used 21 vCPU-minutes."]}}